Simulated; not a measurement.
{"formula": "LaRhZn", "space_group": "Pnma", "property": "optical response and colour of a metal", "method": {"name": "r²SCAN", "program": "dft", "known_error": "In our tests on 21 metals, its reflectance near 633 nm missed the measured one by 4 percentage points in the median, but by 19 to 28 in copper, TiN and AuAl₂, and in an earlier test by 38 in VN."}, "notes": ["The spectrum is that of independent particles, without local fields or spin–orbit coupling. The free electrons' damping isn't calculated, but taken as 0.1 eV. The transitions between bands are smeared by 0.1 eV, and their lifetimes, which would smooth peaks and dips, are left out.", "A reflectance is a flat surface's at normal incidence, and the colour is that of its mirror reflection in daylight. They and ε are means over polarisations. The film is free-standing and has that mean ε, and the sunlight is AM1.5G. The sphere is far smaller than the wavelength, and a value for a range is a mean over photon energy. The dip is the lowest clear local minimum from 390 to 750 nm, and its place is only rough.", "r²SCAN misplaces the f levels of La, so the transitions from or to them are unreliable.", "The lowest plasmon is taken as the first energy at which ε₁ rises through zero with an ε₂ under 2, or under 5 if that zero is sharp. The strongest peak of energy loss can lie far higher. Over 8 eV ε₁ often grazes zero, so the plasmon can be many eV wide, and another zero could have counted. Its energy hasn't been tested against measurement.", "The remaining notes are on the crystal's structure and ground state.", "A crystal with this formula and space group has been made, but this one began from another, predicted structure, and needn't have the same arrangement of atoms."], "caution": "The crystal's structure or ground state is in some doubt; see the notes after the results.", "structure": {"cell": {"a": 7.155, "b": 4.13, "c": 8.33}, "sites": [["La", "4c", 0.0399, 0.25, 0.1873], ["Rh", "4c", 0.2591, 0.25, 0.8784], ["Zn", "4c", 0.1314, 0.25, 0.5596]], "relaxed_in": "r²SCAN", "starting_structure": "a calculated one from the Alexandria database"}, "values": {"unscreened_plasma_energy_of_free_electrons_eV": 3.65, "least_unscreened_plasma_energy_over_polarisations_eV": 3.05, "polarisation_of_plasmon_and_onset": "along b", "lowest_plasmon_eV": 12.42, "interband_onset_eV": null, "reflectance_percent": {"450 nm": 56, "550 nm": 55, "633 nm": 52, "650 nm": 52}, "permittivity_at_633_nm": {"ε1": 3.4, "ε2": 22}, "dip_in_reflectance": {"wavelength_nm": 670, "reflectance_percent": 51}, "interband_ε2": {"0.5 eV": 78, "0.75 eV": 45, "1 eV": 33, "1.25 eV": 27, "1.5 eV": 24, "2 eV": 22, "3 eV": 15, "5 eV": 8.0}, "colour_CIELAB": {"L*": 79, "a*": -2, "b*": -1, "C*": 3}, "sunlight_absorbed_by_an_opaque_piece_percent": 41, "daylight_through_a_10_nm_film_percent": 20, "width_of_hyperbolic_range_eV": 0.0, "absorption_of_a_small_sphere_in_water_um2_per_um3": {"400 to 700 nm": 13, "700 to 1350 nm": 5.7}, "mean_interband_ε2_from_800_to_2500_nm": 38}, "ground_state": {"method": "r²SCAN", "program": "dft", "energy_above_hull_meV_per_atom": 7, "magnetic_order": "none"}, "notes_on_the_results": {"notes": ["The free electrons' plasma energy is 3.65 eV (3.6 along a, 4.2 along b and 3.0 along c). The plasmon is given for light polarised along b, where the crystal conducts best. That polarisation's ε₁ first rises through zero at 1.34 eV, but with an ε₂ of 24 that is too damped to count as a plasmon. The lowest zero that is sharp, or has little loss, is the plasmon at 12.42 eV.", "For light polarised along b, the ε₂ of the transitions between bands is already over 1 at 0.3 eV, the lowest energy that is looked at, so no onset is given. A clear window, in which it stays under 1 just above the plasmon, is looked for only where the plasmon lies under 5 eV.", "At 633 nm, by axis, ε is 3.2 + 24i along a, 2.5 + 29i along b and 4.3 + 14i along c. Depending on the polarisation, it reflects 54% along a, 58% along b and 44% along c, a contrast of 14 points.", "The absorption of a small sphere of it in water has no strong, clear peak between 0.5 and 5 eV, but rises to 67 μm² per μm³ by 5 eV. The sphere's plasmon needs ε₁ near −3.5 and a small ε₂.", "From 2.06 eV to 2.78 eV, ε₁ is negative for one polarisation and positive for another, and that is the widest of several such stretches. But to count as hyperbolic it has to be larger in size than ε₂ in both, and no such range is 0.05 eV wide. Within that stretch it comes nearest at 2.38 eV, where ε is −2.8 + 21i along a, −6.4 + 25i along b and 4.8 + 19i along c.", "The remaining notes are on the crystal's structure and ground state.", "The crystal lies 7 meV per atom above another structure of this formula, one from the Materials Project in space group Pnma too but with its atoms arranged differently."]}, "run_times": {"this_property": ["r²SCAN single point with independent-particle optics (12 atoms, 270 k-points, 135-point k-mesh for the optics, 223 bands, k·p interpolation between the k-points): 2.6 min on 4 vCPUs (Intel Xeon)."]}}